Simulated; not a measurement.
{"formula": "Pd3In2P", "space_group": "Cmcm", "property": "orbital make-up of the electronic states", "method": {"name": "r²SCAN, with Löwdin's projections of the states", "program": "our DFT code", "known_error": "In our tests on 61 crystals, our DFT code and VASP agreed within 0.05 eV on a centre and 1 point on a share nine times in ten, but another choice of orbitals often changes a share by 10 to 60% of itself, and typically moves a centre by 0.1 eV, or by 0.3 for an early metal's d and 0.7 for a metal's p."}, "notes": ["Our DFT code projects the states on free atoms' orbitals, made orthogonal by Löwdin's method, and our own script averages over energy, so counts and shares are approximate.", "A shell's centre is the mean energy of the middle 80% of its filled states, over all its element's atoms, and its marks are the means around their 10% and 90% points. Its count includes its share of the bonds, so a formally empty shell has one too.", "Energies are from the Fermi level, and states are counted down to −12 eV, or −17 for In 5s, In 5p and P 3p. A shell may have gaps between its marks, so its centre is a mean and needn't be a level. Weight in a distant band can pull a mark far out, and the centre too.", "Densities of states are of both spins, and are converged to about 5%, except beside narrow peaks and in dips. Those at the Fermi level are averaged over about 0.1 eV, so beside a steep edge they take in its tail.", "The rest of the states lies in shells that aren't named, such as most elements' outer s, or in no orbital, as between the atoms. Most metals' empty p shells aren't projected on, so their neighbours' counts and shares take in part of that weight.", "These states are calculated without spin–orbit coupling, which would split In 5p."], "structure": {"cell": {"a": 11.715, "b": 6.268, "c": 5.857}, "sites": [["Pd", "4a", 0, 0, 0], ["Pd", "8e", 0.3762, 0, 0], ["In", "8g", 0.189, 0.1431, 0.25], ["P", "4c", 0, 0.6991, 0.25]], "relaxed_in": "r²SCAN", "starting_structure": "a calculated one, made by putting other elements into a structure from the Materials Project or the Crystallography Open Database and relaxing it with the learned potential PET-OMat"}, "values": {"filled_shells": {"Pd 4d": {"electrons_per_atom": 9.2, "centre_eV": -3.55, "lower_mark_eV": -5.5, "upper_mark_eV": -2.0}, "In 5s": {"electrons_per_atom": 1.2, "centre_eV": -5.74, "lower_mark_eV": -8.1, "upper_mark_eV": -1.5}, "In 5p": {"electrons_per_atom": 1.9, "centre_eV": -3.42, "lower_mark_eV": -7.4, "upper_mark_eV": -0.4}, "P 3p": {"electrons_per_atom": 3.5, "centre_eV": -4.5, "lower_mark_eV": -6.7, "upper_mark_eV": -0.7}}, "states_at_the_fermi_level_per_eV_per_atom": 0.37, "mean_states_per_eV_per_atom_in_ranges_from_the_fermi_level": {"−1.5 to 0 eV": 0.41, "−0.3 to 0 eV": 0.52, "0 to 0.3 eV": 0.32, "0 to 1.5 eV": 0.29}, "shares_at_the_fermi_level_percent": {"Pd 4d": 34, "In 5p": 31, "P 3p": 20, "In 5s": 7, "the rest": 8}, "states_at_the_fermi_level_per_eV_per_atom_of_its_element": {"Pd 4d": 0.25, "In 5s": 0.082, "In 5p": 0.35, "P 3p": 0.44}}, "ground_state": {"method": "r²SCAN", "program": "our DFT code", "energy_above_hull_meV_per_atom": 23, "magnetic_order": "none"}, "notes_on_the_results": {"notes": ["Within 1.5 eV of the Fermi level the density of states, per eV and atom and averaged over about 0.1 eV, is highest (0.61) at −0.30 eV. Within 1.5 eV of the Fermi level it is lowest (0.26) at +1.05 eV.", "The remaining notes are on the crystal's structure and ground state.", "The crystal's relaxation began in space group Cmc2_1 with 12 atoms in the primitive cell, and ended within 0.03 Å of the higher symmetry of space group Cmcm."]}, "run_times": {"this_property": ["Our DFT code, r²SCAN single point with density of states (12 atoms, 294 k-points, 1,584-point k-mesh for the density of states): 62 s on 16 vCPUs (AMD EPYC)."]}}